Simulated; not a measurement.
{"formula": "La2RuCuZn", "space_group": "P2_1/m", "property": "Mössbauer parameters", "of": {"nucleus": "99Ru"}, "method": {"name": "r²SCAN", "program": "dft", "known_error": "In our tests its isomer shifts missed 11 measured ones by 0.06 mm/s on average, of a range of 1.9."}, "notes": ["The parameters are for atoms at rest. Velocities are for the γ ray of 89.4 keV. The coupling is eQVzz, for the excited level's tabulated quadrupole moment Q of +231 mb (Stone, IAEA, INDC(NDS)-0833, 2021).", "The isomer shift is against Ru metal, from the density at the nucleus by a straight line that is fitted to the measured shifts of 11 sites. Four of those are complex ions, which we calculated in salts of our own choice. We haven't compared this nucleus's calculated couplings with measured ones."], "structure": {"cell": {"a": 6.953, "b": 4.266, "c": 7.947, "beta": 105.58}, "sites": [["La", "2e", 0.1243, 0.25, 0.3348], ["La", "2e", 0.2839, 0.25, 0.9407], ["Ru", "2e", 0.8479, 0.25, 0.9006], ["Cu", "2e", 0.5403, 0.25, 0.6376], ["Zn", "2e", 0.6273, 0.25, 0.3511]], "relaxed_in": "r²SCAN", "starting_structure": "a calculated one from the Alexandria database"}, "values": {"sites": {"Ru": {"isomer_shift_mm_per_s": 0.02, "quadrupole_coupling_mm_per_s": -1.06, "Vzz_1e21_V_per_m2": -13.7, "asymmetry": 0.1, "Vzz_axis": "towards a neighbouring Cu"}}}, "ground_state": {"method": "r²SCAN", "program": "dft", "energy_above_hull_meV_per_atom": 93, "magnetic_order": "none"}, "notes_on_the_results": {"notes": ["By Löwdin's projections, Ru's d orbitals hold 7.52 electrons, and dxy + dx²−y² − (dxz + dyz)/2 − dz² is +0.05, with z along the axis of Vzz. These counts move charge from anions to cations, so they compare only between sites with like neighbours, and to about 0.03 electron. A positive imbalance makes Vzz more positive, but uneven p orbitals, which aren't counted, often outweigh it."]}, "run_times": {"this_property": ["r²SCAN single point with electric field gradients, 2 runs (10 atoms): 14 s (800 k-points) and 29 s (1,764 k-points) on 16 vCPUs (AMD EPYC).", "r²SCAN single point (10 atoms, 420 k-points): 13 s on 16 vCPUs (AMD EPYC).", "Together these used 15 vCPU-minutes."]}}